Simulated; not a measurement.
{"formula": "PtBe5", "space_group": "F-43m", "property": "Seebeck coefficient against doping and temperature", "of": {"carriers": "holes"}, "method": {"name": "Boltzmann equation at a constant relaxation time, on r²SCAN's bands with spin–orbit coupling", "program": "The DFT code and BoltzTraP2 26.3.1", "known_error": "In our tests on six undoped semimetals at 300 K, it had the wrong sign in four, and missed the measured coefficients by 9 to 177 μV/K. In later tests with the DFT code on ScAs and WSi₂, whose bands overlap by over 1 eV, it had the right signs, and missed their small coefficients by up to 7 μV/K. In our tests on 18 doped crystals with gaps under 1 eV in r²SCAN, it missed 76 measured coefficients by 24 μV/K in the median, and nine in ten by under 100."}, "notes": ["BoltzTraP2 interpolated the bands from 403 k-points that symmetry leaves distinct, and misses further points near the edges by about 2 meV.", "In an intermetallic compound of a transition metal, HSE06 can make the gap far too wide.", "The undoped values hang on the gap, and the coefficient above all on the assumption that electrons and holes have the same relaxation time.", "Each mass is that of one parabolic band with as many holes and the same conductivity or Seebeck coefficient. Those are of the holes alone, and count the undoped crystal's own among them.", "While one sign of carrier conducts, the coefficient depends on how the relaxation time changes with energy, and not on its length. The second set of values has scattering in proportion to the density of states, which in doped crystals missed measurements by more, nearly always falling short, and sometimes had the wrong sign.", "The highest power factor is sought among the dopings of 10¹⁷ to 10²¹ per cm³ that give the coefficient the carriers' own sign, and leave the Fermi level within 0.5 eV of the gap.", "Doping only moves the Fermi level in the static crystal's bands, which is crude at 10²¹ per cm³. Phonon drag and polarons are left out, and whether the crystal can be so doped or so heated isn't calculated.", "The remaining notes are on the crystal's structure and ground state.", "In an intermetallic compound, boride, carbide or silicide of a transition metal, the gap in r²SCAN can be too wide as well as too narrow."], "caution": "Some of these results are doubtful; see the notes after them.", "values": {"net_doping_per_cm3": [1e+18, 1e+19, 1e+20, 1e+21], "seebeck_coefficient_microvolt_per_K": {"300 K": [101, 216, 129, 36], "600 K": [97, 112, 167, 68], "900 K": [80, 85, 122, 94]}, "seebeck_coefficient_with_scattering_by_density_of_states_microvolt_per_K": {"300 K": [124, 164, 77, 0], "600 K": [126, 128, 117, 31], "900 K": [110, 110, 111, 59]}, "conductivity_over_relaxation_time_1e18_per_ohm_m_s": {"300 K": [1.1, 1.8, 14, 96], "600 K": [8.0, 8.3, 15, 90], "900 K": [19, 20, 23, 85]}, "undoped_seebeck_coefficient_microvolt_per_K": {"300 K": 75, "600 K": 95, "900 K": 79}, "undoped_seebeck_coefficient_with_scattering_by_density_of_states_microvolt_per_K": {"300 K": 111, "600 K": 126, "900 K": 110}, "undoped_conductivity_over_relaxation_time_1e18_per_ohm_m_s": {"300 K": 1.1, "600 K": 7.9, "900 K": 19}, "undoped_carriers_of_each_sign_per_cm3": {"300 K": 4.8e+18, "600 K": 4.5e+19, "900 K": 1.3e+20}, "fermi_level_below_the_valence_band_top_eV": {"300 K": [-0.03, -0.01, 0.08, 0.28], "600 K": [-0.01, 0.0, 0.05, 0.27], "900 K": [0.01, 0.01, 0.04, 0.25]}, "conductivity_mass_in_electron_masses": {"300 K": [0.2, 0.2, 0.21, 0.29], "600 K": [0.22, 0.22, 0.23, 0.31], "900 K": [0.26, 0.26, 0.27, 0.34]}, "seebeck_mass_in_electron_masses": {"300 K": [0.97, 0.98, 1.1, 1.2], "600 K": [1.1, 1.1, 1.1, 1.2], "900 K": [1.1, 1.1, 1.2, 1.1]}, "highest_power_factor_over_relaxation_time_1e10_W_per_m_K2_s": {"300 K": 23, "600 K": 58, "900 K": 83}, "doping_at_that_power_factor_per_cm3": {"300 K": 1e+20, "600 K": 3e+20, "900 K": 6e+20}, "seebeck_coefficient_at_that_power_factor_microvolt_per_K": {"300 K": 120, "600 K": 125, "900 K": 119}, "gap_of_these_bands_eV": 0.08}, "structure": {"cell": {"a": 5.961}, "sites": [["Pt", "4a", 0, 0, 0], ["Be", "4c", 0.25, 0.25, 0.25], ["Be", "16e", 0.6245, 0.6245, 0.6245]], "relaxed_in": "r²SCAN", "starting_structure": "a calculated one from the Materials Project"}, "ground_state": {"method": "r²SCAN", "program": "dft", "energy_above_hull_meV_per_atom": 0, "magnetic_order": "none"}, "notes_on_the_results": {"notes": ["The undoped crystal's own electrons and holes change the coefficient by 10 μV/K or more up to 10¹⁹ per cm³ at 300 K, up to 10²⁰ at 600 K and up to 10²⁰ at 900 K, and the second set's often at heavier doping and lower temperature too. Those values hang on the gap, and on giving electrons and holes the same relaxation time. HSE06 gives these bands a gap of 0.31 eV.", "The bands have a gap of 0.08 eV, against a gap of 0.12 eV without spin–orbit coupling. A narrow gap or an overlap can change much with the method, and these results with it.", "Within 0.3 eV of their top, the valence bands have maxima at a point near k = (0.28, 0.28, 0.01) (12 valleys, in one spin–orbit branch) and at a point near k = (0.27, 0.27, 0) (12 valleys, in one spin–orbit branch, 0.03 eV lower). Here k is in the reciprocal axes of the conventional cell. Valleys with a barrier of under 15 meV between them count as one. Where the coupling parts the spins, a valley that is named for a point may lie beside it."]}, "run_times": {"this_property": ["r²SCAN+SOC single point with band energies (6 atoms, 7×7×7 k-mesh, bands at 35 k-points): 8 s on 4 vCPUs (AMD EPYC).", "r²SCAN+SOC single point with band energies, 3 runs (6 atoms, 7×7×7 k-mesh): from 5 s (bands at 120 k-points) to 6 s (bands at 165 k-points) on 16 vCPUs, summing to 17 s.", "BoltzTraP2, band interpolation and Boltzmann transport (6 atoms, 8 bands, 403 irreducible k-points): 26 s on 4 vCPUs (AMD EPYC).", "BoltzTraP2, band interpolation and search for valleys (6 atoms, 8 bands, 403 irreducible k-points): 31 s on 4 vCPUs (AMD EPYC).", "Together these used 8.9 vCPU-minutes."]}}